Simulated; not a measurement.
{"series": "Loss of PMe3 from MCl2(PMe3)2 as a neutral molecule, in the gas", "what_changes": "the central atom, M", "about": "These values are gathered from the members' own records, and the series may have further members that aren't given here. A pair of members is compared in the methods that have both. The methods disagree on it if two put it in opposite orders, each by more than any stated margin, and it's otherwise too close to tell if one is within that margin. Signs are counted likewise. A percentage is null where the mean size is within the margin. Agreement between methods doesn't show that they're right.", "quantities": [{"quantity": "the reaction's enthalpy at 298 K, in kJ/mol", "methods_and_checks": ["Single points, in Gaussian bases, on PBE0-D3(BJ) structures, with shared vibrational and spin–orbit terms. CCSD(T) is in a triple-zeta basis, with MP2's correction to quadruple zeta. A member may never have been made. The check that follows covers only the members that are marked as within it. On 25 measured binding enthalpies of neutral ligands (mostly CO on transition metals, and amines and ethers on group 13), ωB97M-V is off by a mean of 13 kJ/mol (12%), and misses the marks that were set beforehand."], "members": [{"member": "NiCl2(PMe3)2", "note": "It's within the check. ωB97M-V's reaction energy is 43 kJ/mol below CCSD(T)'s 179 (both electronic), so the main value is unsure. In ωB97M-V the triplet of NiCl2(PMe3)2 is only 12 kJ/mol higher, which is too little to be sure of its spin. The methods disagree on the spin of NiCl2(PMe3): the broken-symmetry singlet (a mixture of spins, with ⟨S²⟩ = 0.34 in ωB97M-V) is lower in ωB97M(2). Every value is for the triplet. CCSD(T) is unsure for NiCl2(PMe3), whose T1 diagnostic is 0.045. Its own record has more doubts. ", "ωB97M-V": 127.9, "PBE0-D3(BJ)": 131.7, "r²SCAN-D4": 151.4, "ωB97M(2)": 220.6, "CCSD(T)": 171.2}, {"member": "PdCl2(PMe3)2", "ωB97M-V": 171.2, "PBE0-D3(BJ)": 177.0, "r²SCAN-D4": 173.2, "ωB97M(2)": 180.2, "CCSD(T)": 174.6}, {"member": "PtCl2(PMe3)2", "ωB97M-V": 209.7, "PBE0-D3(BJ)": 213.6, "r²SCAN-D4": 204.2, "ωB97M(2)": 216.4, "CCSD(T)": 205.9}], "agreement": {"margin": 4.0, "all methods": {"on_each_member's_sign": {"agree": 3, "disagree": 0}, "on_each_pair's_order": {"agree": 1, "disagree": 2}}, "PBE0-D3(BJ) against ωB97M-V": {"on_each_member's_sign": {"agree": 3, "disagree": 0}, "on_each_pair's_order": {"agree": 3, "disagree": 0}, "mean_difference": 4.5, "mean_absolute_difference_as_percent_of_the_mean_size": 2.7, "mean_absolute_difference_in_changes_between_members_as_percent_of_their_mean_size": 2.4}, "r²SCAN-D4 against ωB97M-V": {"on_each_member's_sign": {"agree": 3, "disagree": 0}, "on_each_pair's_order": {"agree": 3, "disagree": 0}, "mean_difference": 6.67, "mean_absolute_difference_as_percent_of_the_mean_size": 6.1, "mean_absolute_difference_in_changes_between_members_as_percent_of_their_mean_size": 35.5}, "ωB97M(2) against ωB97M-V": {"on_each_member's_sign": {"agree": 3, "disagree": 0}, "on_each_pair's_order": {"agree": 1, "disagree": 2}, "mean_difference": 36.1, "mean_absolute_difference_as_percent_of_the_mean_size": 21.3, "mean_absolute_difference_in_changes_between_members_as_percent_of_their_mean_size": 105.1}, "CCSD(T) against ωB97M-V": {"on_each_member's_sign": {"agree": 3, "disagree": 0}, "on_each_pair's_order": {"agree": 2, "disagree": 0, "too_close_to_tell": 1}, "mean_difference": 14.3, "mean_absolute_difference_as_percent_of_the_mean_size": 9.9, "mean_absolute_difference_in_changes_between_members_as_percent_of_their_mean_size": 57.6}}}, {"quantity": "the length of the bond that breaks, in Å", "methods_and_checks": ["Relaxed in PBE0-D3(BJ), in the DFT code. On 33 measured gas-phase bond lengths, PBE0-D3(BJ) is off by a mean of 0.009 Å (0.5%), and passes the marks that were set beforehand."], "members": [{"member": "NiCl2(PMe3)2", "PBE0-D3(BJ)": 2.211}, {"member": "PdCl2(PMe3)2", "PBE0-D3(BJ)": 2.304}, {"member": "PtCl2(PMe3)2", "PBE0-D3(BJ)": 2.292}]}]}